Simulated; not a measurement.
{"material": "KTaO₃/Sr₀.₅Pb₀.₅Hf₀.₅Ge₀.₅O₃ on SrTiO₃(001)", "family": "junctions of perovskite oxides", "design": {"substrate": "SrTiO3", "face": "001", "first": "KTaO3", "second": "Sr0.5Pb0.5Hf0.5Ge0.5O3"}, "junction": "KTaO₃/Sr₀.₅Pb₀.₅Hf₀.₅Ge₀.₅O₃ on SrTiO₃(001)", "structure": "perovskite", "substrate": "SrTiO₃", "face": "(001)", "method": {"program": "dft", "version": "0.2.0 for most permittivities and relaxations of superlattices", "settings": "PAW at 520 eV. Each layer is relaxed in r²SCAN as a strained bulk crystal. Its band edges are those of a dielectric-dependent hybrid, which is PBE0 with its share of exact exchange set once to the inverse of the layer's electronic permittivity in r²SCAN. r²SCAN adds the shifts from a finer k-mesh and from spin–orbit coupling. The potentials at the atoms of an r²SCAN superlattice line up the two layers, whose middles are held while the interfaces relax, and the barriers are the mean of its two interfaces'."}, "check_against_measurements": {"summary": "The barrier for holes was compared with five measured junctions (Schafranek et al., 2011; Treske et al., 2015; Baniecki et al., 2017; Kim et al., 2019; Hoffmann et al., 2026), which are too few for a verdict. Two of the five are photoemission values that their authors think 0.3 and 0.4 eV too small, and two more junctions were left out since laboratories disagree. Its mean error was 0.58 eV in a value, more than the measured values' mean size of 0.34 eV, and 0.43 eV in a change between two junctions, which beats predicting no change (0.73 eV) only through one of the five. Two barriers calculated as 1.1 eV were measured as 0.16 and 0.30 eV, and one calculated as −0.54 eV as 0.15 eV. HSE06, which hadn't been chosen beforehand, did better on the same five, with 0.37 eV in a value and 0.16 eV in a change. The barrier for electrons did worse than predicting no change, with a mean error of 1.2 eV on six junctions, whose values were derived from valence offsets and gaps, or from tunnelling fits that their authors call underestimates (Kim et al., 2017 and 2019; Cho et al., 2021). Alloys and the gaps are unchecked.", "properties": {"barrier for holes": {"bar": "missed, with too few cases, an error in a change of 0.43 eV, against a bar of 0.35 and 0.73 for predicting no change, and an error in a value of 0.58 eV, against a bar of 0.17", "least_change_taken_as_resolved": "0.75 eV"}}, "failed": {"barrier for electrons": "an error in a change of 0.83 eV, against a bar of 0.13 and 0.27 for predicting no change"}}, "warnings": "An alloy is one small ordered cell, the interfaces are undoped, and the atoms don't vibrate. Whether a layer could be grown, or would relax its strain, separate or take another structure, is untested. Each bulk layer keeps a centre of inversion, so a ferroelectric is calculated unpolarised. The superlattice's free planes can polarise. In five junctions with a titanate, barring their moves in the plane changed the r²SCAN line-up by up to 0.05 eV. Relaxed in the DFT code's r²SCAN, eleven alloys' lattice constants lay from 0.1% below to 0.8% above the interpolated ones, so an alloy's strains can be out by that much. Two B cations in equal amounts are in rock-salt order, whose gap may be far from a random alloy's. The layers share an AO plane at one interface and a BO₂ plane at the other, and the barriers are the mean of the two. Those planes leave no charge even where the cations' valences differ, so any electron gas is left out.", "definitions": "The barrier for electrons is the second layer's conduction edge less the first's, and that for holes is the first's valence edge less the second's. Of the four methods, the last is the result, and the only one that the check against measurements speaks of. The substrate only sets the lattice in the plane. Strain is positive under tension, against a lattice that in an alloy is interpolated linearly between calculated ones.", "barriers_from_the_first_layer_into_the_second_eV": {"r²SCAN": {"electrons": 2.161, "holes": -0.794}, "HSE06": {"electrons": 2.041, "holes": -1.022}, "dielectric-dependent hybrid": {"electrons": 2.029, "holes": -0.996}, "that hybrid with spin–orbit coupling": {"electrons": 1.332, "holes": -1.002}}, "calculated_alignment": "staggered (type II)", "layers": [{"material": "KTaO₃", "is_an_ordered_model_of_an_alloy": false, "strains_along_the_cell_vectors_in_the_plane_percent": [-2.11, -2.11], "principal_strains_in_the_plane_percent": [-2.11, -2.11], "strain_along_the_growth_percent": 0.8, "mean_bonds_A": {"Ta–O": 1.972}, "mean_B_O_B_angles_degrees": {"in the plane": 179.8, "across the plane": 180.0}, "electronic_permittivity_r2scan": 4.86, "share_of_exact_exchange": 0.206, "orbitals_of_the_edges_r2scan": {"valence": {"O 2p": 0.999}, "conduction": {"Ta 5d": 1.0}}, "gap_eV": {"r²SCAN": 2.68, "HSE06": 3.64, "dielectric-dependent hybrid": 3.999, "that hybrid with spin–orbit coupling": 3.854}, "structure_before_relaxing_A": {"symbols": ["O", "O", "O", "O", "O", "O", "O", "O", "O", "O", "O", "O", "Ta", "Ta", "Ta", "Ta", "K", "K", "K", "K"], "cell": [[5.524, 0.0, 0.0], [0.0, 5.524, 0.0], [0.0, 0.0, 8.082705]], "positions": [[1.2429, 1.5191, -0.202078], [4.0049, 1.2429, 0.202078], [1.5191, 4.2811, -0.202078], [4.2811, 4.0049, 0.202078], [0.276186, 0.0, 2.020676], [2.485814, 2.762, 2.020676], [1.2429, 1.5191, 4.24343], [4.0049, 1.2429, 3.839274], [1.5191, 4.2811, 4.24343], [4.2811, 4.0049, 3.839274], [-0.276186, 0.0, 6.062029], [3.038186, 2.762, 6.062029], [0.0, 0.0, 0.0], [2.762, 2.762, 0.0], [0.0, 0.0, 4.041352], [2.762, 2.762, 4.041352], [2.762, 0.0, 2.020676], [0.0, 2.762, 2.020676], [2.762, 0.0, 6.062029], [0.0, 2.762, 6.062029]]}, "structure_after_relaxing_A": {"symbols": ["O", "O", "O", "O", "O", "O", "O", "O", "O", "O", "O", "O", "Ta", "Ta", "Ta", "Ta", "K", "K", "K", "K"], "cell": [[5.524, 0.0, 0.0], [0.0, 5.524, 0.0], [0.0, 0.0, 8.043456]], "positions": [[1.378832, 1.383162, 8.042561], [4.140832, 1.378838, 0.000896], [1.383168, 4.145162, 8.042561], [4.145168, 4.140838, 0.000896], [0.00083, 0.000186, 2.010864], [2.76117, 2.762186, 2.010864], [1.378832, 1.383162, 4.022624], [4.140832, 1.378838, 4.020832], [1.383168, 4.145162, 4.022624], [4.145168, 4.140838, 4.020832], [5.52317, -0.000186, 6.032592], [2.76283, 2.761814, 6.032592], [0.0, 0.0, -0.0], [2.762, 2.762, -0.0], [0.0, 0.0, 4.021728], [2.762, 2.762, 4.021728], [2.761977, -3e-06, 2.010864], [2.3e-05, 2.761997, 2.010864], [2.762023, 3e-06, 6.032592], [-2.3e-05, 2.762003, 6.032592]]}}, {"material": "Sr₀.₅Pb₀.₅Hf₀.₅Ge₀.₅O₃", "is_an_ordered_model_of_an_alloy": true, "strains_along_the_cell_vectors_in_the_plane_percent": [-1.37, -1.37], "principal_strains_in_the_plane_percent": [-1.37, -1.37], "strain_along_the_growth_percent": 1.33, "mean_bonds_A": {"Hf–O": 2.061, "Ge–O": 1.895}, "mean_B_O_B_angles_degrees": {"in the plane": 168.1, "across the plane": 179.9}, "electronic_permittivity_r2scan": 4.84, "share_of_exact_exchange": 0.206, "orbitals_of_the_edges_r2scan": {"valence": {"O 2p": 0.742, "Pb 6s": 0.252}, "conduction": {"O 2s": 0.127, "O 2p": 0.1, "Hf 6s": 0.01, "Hf 5d": 0.067, "Ge 4p": 0.011, "Sr 4s": 0.006, "Sr 5s": 0.046, "Pb 6p": 0.628}}, "gap_eV": {"r²SCAN": 4.048, "HSE06": 4.659, "dielectric-dependent hybrid": 5.032, "that hybrid with spin–orbit coupling": 4.183}, "structure_before_relaxing_A": {"symbols": ["O", "O", "O", "O", "O", "O", "O", "O", "O", "O", "O", "O", "Hf", "Ge", "Ge", "Hf", "Sr", "Pb", "Sr", "Pb"], "cell": [[5.524, 0.0, 0.0], [0.0, 5.524, 0.0], [0.0, 0.0, 7.986055]], "positions": [[1.2429, 1.5191, -0.199677], [4.0049, 1.2429, 0.199677], [1.5191, 4.2811, -0.199677], [4.2811, 4.0049, 0.199677], [0.276165, 0.0, 1.996514], [2.485835, 2.762, 1.996514], [1.5191, 1.2429, 4.192705], [4.2811, 1.5191, 3.793351], [1.2429, 4.0049, 4.192705], [4.0049, 4.2811, 3.793351], [-0.276165, 0.0, 5.989542], [3.038165, 2.762, 5.989542], [0.0, 0.0, 0.0], [2.762, 2.762, 0.0], [0.0, 0.0, 3.993028], [2.762, 2.762, 3.993028], [2.762, 0.0, 1.996514], [0.0, 2.762, 1.996514], [2.762, 0.0, 5.989542], [0.0, 2.762, 5.989542]]}, "structure_after_relaxing_A": {"symbols": ["O", "O", "O", "O", "O", "O", "O", "O", "O", "O", "O", "O", "Hf", "Ge", "Ge", "Hf", "Sr", "Pb", "Sr", "Pb"], "cell": [[5.524, 0.0, 0.0], [0.0, 5.524, 0.0], [0.000329, -2e-05, 8.025119]], "positions": [[1.31626, 1.569723, 8.023239], [3.922991, 1.282829, 0.001539], [1.601338, 4.241151, 8.02358], [4.208069, 3.954257, 0.00188], [0.002209, -0.000532, 2.081949], [2.759124, 2.762109, 1.930644], [1.479935, 1.16044, 4.014086], [4.332653, 1.446677, 4.010806], [1.191676, 4.077303, 4.014313], [4.044394, 4.36354, 4.011032], [5.522119, 0.000512, 5.94317], [2.765204, 2.76187, 6.094474], [-0.0, 0.0, -0.0], [2.762, 2.762, -0.0], [0.000164, -1e-05, 4.012559], [2.762164, 2.76199, 4.012559], [2.761763, 0.000451, 2.006329], [0.001286, 2.762707, 2.006164], [2.762565, -0.000472, 6.018789], [-0.000957, 2.761273, 6.018955]]}}], "superlattice": {"thicknesses_A": {"KTaO₃": 22.1, "Sr₀.₅Pb₀.₅Hf₀.₅Ge₀.₅O₃": 26.1}, "atoms_held": [1, 3, 6, 8, 11, 14, 17, 20, 23, 26, 29, 31, 34, 36, 39, 42, 45, 48, 51, 53, 56, 59, 63, 66, 70, 73, 76, 79, 82, 85, 89, 92, 95, 98, 102, 105, 108, 111, 115, 118], "structure_before_relaxing_A": {"symbols": ["O", "O", "O", "O", "O", "O", "O", "O", "O", "O", "O", "O", "O", "O", "O", "O", "O", "O", "O", "O", "O", "O", "O", "O", "O", "O", "O", "O", "O", "O", "O", "O", "O", "Ta", "Ta", "Ta", "Ta", "Ta", "Ta", "Ta", "Ta", "Ta", "Ta", "Ta", "K", "K", "K", "K", "K", "K", "K", "K", "K", "K", "K", "O", "O", "O", "O", "O", "O", "O", "O", "O", "O", "O", "O", "O", "O", "O", "O", "O", "O", "O", "O", "O", "O", "O", "O", "O", "O", "O", "O", "O", "O", "O", "O", "O", "O", "O", "O", "O", "O", "O", "Hf", "Hf", "Hf", "Ge", "Ge", "Ge", "Ge", "Ge", "Ge", "Ge", "Hf", "Hf", "Hf", "Sr", "Sr", "Sr", "Pb", "Pb", "Pb", "Sr", "Sr", "Sr", "Sr", "Pb", "Pb", "Pb"], "cell": [[5.524, 0.0, 0.0], [0.0, 5.524, 0.0], [0.001069, -6.5e-05, 48.201141]], "positions": [[1.379901, 1.383097, 48.200246], [1.378832, 1.383162, 8.042561], [1.378832, 1.383162, 16.086017], [4.140832, 1.378838, 8.044352], [4.140832, 1.378838, 16.087808], [1.384237, 4.145097, 48.200246], [1.383168, 4.145162, 8.042561], [1.383168, 4.145162, 16.086017], [4.145168, 4.140838, 8.044352], [4.145168, 4.140838, 16.087808], [0.00083, 0.000186, 2.010864], [0.00083, 0.000186, 10.05432], [0.00083, 0.000186, 18.097776], [2.76117, 2.762186, 2.010864], [2.76117, 2.762186, 10.05432], [2.76117, 2.762186, 18.097776], [1.378832, 1.383162, 4.022624], [1.378832, 1.383162, 12.06608], [1.378832, 1.383162, 20.109536], [4.140832, 1.378838, 4.020832], [4.140832, 1.378838, 12.064288], [4.140832, 1.378838, 20.107744], [1.383168, 4.145162, 4.022624], [1.383168, 4.145162, 12.06608], [1.383168, 4.145162, 20.109536], [4.145168, 4.140838, 4.020832], [4.145168, 4.140838, 12.064288], [4.145168, 4.140838, 20.107744], [5.52317, 5.523814, 6.032592], [5.52317, 5.523814, 14.076048], [2.76283, 2.761814, 6.032592], [2.76283, 2.761814, 14.076048], [2.76283, 2.761814, 22.119504], [0.0, 0.0, -0.0], [5.524, 0.0, 8.043456], [5.524, 0.0, 16.086912], [2.762, 2.762, 8.043456], [2.762, 2.762, 16.086912], [5.524, 0.0, 4.021728], [5.524, 0.0, 12.065184], [5.524, 0.0, 20.10864], [2.762, 2.762, 4.021728], [2.762, 2.762, 12.065184], [2.762, 2.762, 20.10864], [2.761977, -3e-06, 2.010864], [2.761977, -3e-06, 10.05432], [2.761977, -3e-06, 18.097776], [5.524023, 2.761997, 2.010864], [5.524023, 2.761997, 10.05432], [5.524023, 2.761997, 18.097776], [2.762023, 3e-06, 6.032592], [2.762023, 3e-06, 14.076048], [5.523977, 2.762003, 6.032592], [5.523977, 2.762003, 14.076048], [5.523977, 2.762003, 22.119504], [1.316013, 1.569738, 24.123904], [1.316342, 1.569718, 32.149023], [1.316671, 1.569698, 40.174142], [3.923073, 1.282824, 24.127323], [3.923402, 1.282804, 32.152442], [3.923731, 1.282784, 40.177561], [3.922991, 1.282829, 0.001539], [1.601091, 4.241166, 24.124245], [1.60142, 4.241146, 32.149364], [1.601749, 4.241126, 40.174483], [4.208151, 3.954252, 24.127664], [4.20848, 3.954232, 32.152783], [4.208809, 3.954212, 40.177902], [4.208069, 3.954257, 0.00188], [0.002291, 5.523463, 26.207733], [0.00262, 5.523443, 34.232852], [0.002949, 5.523423, 42.257971], [2.759206, 2.762104, 26.056428], [2.759535, 2.762084, 34.081547], [2.759864, 2.762064, 42.106666], [1.480017, 1.160435, 28.13987], [1.480346, 1.160415, 36.164989], [1.480675, 1.160395, 44.190108], [4.332735, 1.446672, 28.13659], [4.333064, 1.446652, 36.161709], [4.333393, 1.446632, 44.186828], [1.191758, 4.077298, 28.140097], [1.192087, 4.077278, 36.165216], [1.192416, 4.077258, 44.190335], [4.044476, 4.363535, 28.136816], [4.044805, 4.363515, 36.161935], [4.045134, 4.363495, 44.187054], [5.521872, 0.000527, 22.043835], [5.522201, 0.000507, 30.068954], [5.52253, 0.000487, 38.094073], [5.522859, 0.000467, 46.119192], [2.765286, 2.761865, 30.220258], [2.765615, 2.761845, 38.245377], [2.765944, 2.761825, 46.270496], [5.524082, -5e-06, 24.125784], [5.524411, -2.5e-05, 32.150903], [5.52474, -4.5e-05, 40.176022], [2.762082, 2.761995, 24.125784], [2.762411, 2.761975, 32.150903], [2.76274, 2.761955, 40.176022], [2.762, 2.762, 0.0], [5.524246, -1.5e-05, 28.138343], [5.524575, -3.5e-05, 36.163462], [5.524904, -5.5e-05, 44.188581], [2.762246, 2.761985, 28.138343], [2.762575, 2.761965, 36.163462], [2.762904, 2.761945, 44.188581], [2.761845, 0.000446, 26.132113], [2.762174, 0.000426, 34.157232], [2.762503, 0.000406, 42.182351], [0.001368, 2.762702, 26.131948], [0.001697, 2.762682, 34.157067], [0.002026, 2.762662, 42.182186], [2.762318, 5.523543, 22.119454], [2.762647, 5.523523, 30.144573], [2.762976, 5.523503, 38.169692], [2.763305, 5.523483, 46.194811], [5.523125, 2.761268, 30.144739], [5.523454, 2.761248, 38.169858], [5.523783, 2.761228, 46.194977]]}, "structure_after_relaxing_A": {"symbols": ["O", "O", "O", "O", "O", "O", "O", "O", "O", "O", "O", "O", "O", "O", "O", "O", "O", "O", "O", "O", "O", "O", "O", "O", "O", "O", "O", "O", "O", "O", "O", "O", "O", "Ta", "Ta", "Ta", "Ta", "Ta", "Ta", "Ta", "Ta", "Ta", "Ta", "Ta", "K", "K", "K", "K", "K", "K", "K", "K", "K", "K", "K", "O", "O", "O", "O", "O", "O", "O", "O", "O", "O", "O", "O", "O", "O", "O", "O", "O", "O", "O", "O", "O", "O", "O", "O", "O", "O", "O", "O", "O", "O", "O", "O", "O", "O", "O", "O", "O", "O", "O", "Hf", "Hf", "Hf", "Ge", "Ge", "Ge", "Ge", "Ge", "Ge", "Ge", "Hf", "Hf", "Hf", "Sr", "Sr", "Sr", "Pb", "Pb", "Pb", "Sr", "Sr", "Sr", "Sr", "Pb", "Pb", "Pb"], "cell": [[5.524, 0.0, 0.0], [0.0, 5.524, 0.0], [0.001069, -6.5e-05, 48.201141]], "positions": [[1.405955, 1.405463, 48.172096], [1.378832, 1.383162, 8.042561], [1.385247, 1.37539, 16.084732], [4.140832, 1.378838, 8.044352], [4.149702, 1.385886, 16.087028], [1.421036, 4.132197, 48.168575], [1.383168, 4.145162, 8.042561], [1.374818, 4.138484, 16.086423], [4.145168, 4.140838, 8.044352], [4.139183, 4.148912, 16.085405], [7.2e-05, 0.000181, 1.999773], [0.00083, 0.000186, 10.05432], [0.000668, 0.000424, 18.090452], [2.762045, 2.761296, 1.968823], [2.76117, 2.762186, 10.05432], [2.762289, 2.7625, 18.099992], [1.380264, 1.377328, 4.005715], [1.378832, 1.383162, 12.06608], [1.296132, 1.468013, 20.11083], [4.146497, 1.380474, 4.005238], [4.140832, 1.378838, 12.064288], [4.023049, 1.260882, 20.141313], [1.376909, 4.143179, 4.005479], [1.383168, 4.145162, 12.06608], [1.502646, 4.264402, 20.141675], [4.14343, 4.146519, 4.005081], [4.145168, 4.140838, 12.064288], [4.229448, 4.057205, 20.110796], [5.523138, 5.524118, 6.028564], [5.52317, 5.523814, 14.076048], [2.762229, 2.761959, 6.018343], [2.76283, 2.761814, 14.076048], [2.763251, 2.762545, 22.102576], [-0.000241, 0.003877, 0.052801], [5.524, 0.0, 8.043456], [5.524174, 0.000156, 16.068777], [2.762, 2.762, 8.043456], [2.762244, 2.762164, 16.100926], [5.523942, 0.000958, 4.043485], [5.524, -0.0, 12.065184], [5.524801, 0.000607, 20.083994], [2.76201, 2.762853, 3.957755], [2.762, 2.762, 12.065184], [2.762805, 2.762608, 20.149637], [2.761745, 5.524313, 1.980646], [2.761977, -3e-06, 10.05432], [2.762476, 0.000373, 18.077339], [5.523645, 2.764451, 1.973654], [5.524023, 2.761997, 10.05432], [5.524435, 2.762267, 18.084543], [2.761854, -1e-05, 6.020981], [2.762023, 3e-06, 14.076048], [5.524087, 2.761851, 6.020765], [5.523977, 2.762003, 14.076048], [5.524863, 2.762777, 22.199207], [1.468247, 1.423363, 24.124379], [1.316342, 1.569718, 32.149023], [1.310275, 1.577578, 40.194985], [4.04054, 1.406423, 24.128803], [3.923402, 1.282804, 32.152442], [3.917321, 1.276428, 40.194811], [4.102086, 1.388857, -0.031685], [1.485197, 4.119158, 24.127809], [1.60142, 4.241146, 32.149364], [1.609832, 4.246712, 40.192832], [4.057528, 4.102248, 24.124946], [4.20848, 3.954232, 32.152783], [4.217598, 3.944149, 40.196865], [4.120117, 4.116199, -0.031959], [0.00186, 5.524286, 26.220153], [0.00262, 5.523443, 34.232852], [0.001427, 5.524036, 42.281866], [2.761537, 2.762816, 26.067267], [2.759535, 2.762084, 34.081547], [2.76294, 2.761898, 42.142884], [1.486469, 1.154774, 28.144118], [1.480346, 1.160415, 36.164989], [1.45806, 1.177013, 44.236562], [4.344107, 1.457813, 28.135267], [4.333064, 1.446652, 36.161709], [4.310702, 1.419735, 44.233832], [1.181436, 4.067477, 28.137565], [1.192087, 4.077278, 36.165216], [1.212479, 4.102144, 44.235054], [4.038807, 4.370362, 28.142136], [4.044805, 4.363515, 36.161935], [4.067905, 4.345348, 44.236182], [5.525073, 0.001052, 22.055032], [5.522614, 0.00037, 30.07047], [5.52253, 0.000487, 38.094073], [5.525363, -0.007746, 46.205689], [2.76484, 2.762092, 30.222727], [2.765615, 2.761845, 38.245377], [2.761035, 2.760873, 46.326346], [5.525008, 0.000944, 24.148772], [5.524411, -2.5e-05, 32.150903], [5.525421, -0.000712, 40.189755], [2.762845, 2.762847, 24.142193], [2.762411, 2.761975, 32.150903], [2.763154, 2.761326, 40.193221], [2.76113, 2.763163, 0.057835], [5.524581, 0.000577, 28.142923], [5.524575, -3.5e-05, 36.163462], [5.524619, 0.000962, 44.223663], [2.762748, 2.762573, 28.140968], [2.762575, 2.761965, 36.163462], [2.761679, 2.761657, 44.236939], [2.763013, 0.001033, 26.11758], [2.762174, 0.000426, 34.157232], [2.762511, 0.00047, 42.22032], [0.001189, 2.763389, 26.12088], [0.001697, 2.762682, 34.157067], [-0.001737, 2.760978, 42.21209], [2.762784, 5.52486, 22.234097], [2.762181, 5.524251, 30.147009], [2.762976, 5.523503, 38.169692], [2.763708, 5.528469, 46.261938], [5.524042, 2.762025, 30.140638], [5.523454, 2.761248, 38.169858], [5.525629, 2.777912, 46.267257]]}}, "run_times": ["r²SCAN relaxation of a strained layer in the DFT code, 4 runs (20 atoms): 23 to 74 s each on 16 vCPUs (AMD EPYC).", "r²SCAN bands and permittivity of a strained layer in the DFT code, 2 runs (20 atoms): 101 to 212 s each on 16 vCPUs (Intel Xeon).", "r²SCAN, HSE06, dielectric-dependent hybrid and spin–orbit levels of a strained layer in the DFT code, 2 runs (20 atoms): 190 to 340 s each on 16 vCPUs (AMD EPYC, Intel Xeon).", "r²SCAN relaxation of the superlattice (120 atoms): 373 s on 16 vCPUs (Intel Xeon)."]}